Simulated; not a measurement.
{"material": "amorphous Ga₀.₈Nb₀.₂O₁.₇ on monolayer MoS₂", "family": "amorphous insulators on monolayer channels", "design": {"channel": "MoS2", "host": "Ga", "guest": "Nb", "share": 0.2, "nitrogen": 0}, "what": "one periodic stack of amorphous Ga₀.₈Nb₀.₂O₁.₇ and monolayer MoS₂, with two interfaces", "formula": "Ga40Mo12Nb10H8O89S24", "method": "A stack is periodic, with one perfect trigonal prismatic sheet of 12 formula units between the two faces of a film of the insulator. The film was melted and quenched alone by the learned potential PET-MAD, with every mass set to 25 u, and four hydrogens on each face, which extra anions balance (two H₂O in an oxide). Restraints kept it within 21 Å, the anions apart, and each hydrogen on an anion near its face. That potential, with D3's dispersion, laid the sheet on the film and set the stack's height. Then r²SCAN+rVV10 relaxed its atoms for up to about eight steps at Γ, and r²SCAN at one other k-point lined up the sheet and the film's middle by the potentials at their atoms. The insulator's edges are medians over 6 cells of the glass alone, which PET-MAD quenched and r²SCAN relaxed. They are from PBE0 with 1/ε∞ of exact exchange, in one snapshot of PET-MAD's zero-point and 300 K vibrations. The sheet is cut from the 2H crystal, as r²SCAN+rVV10 relaxes that. Its edges are the free sheet's in HSE06, each moved as spin–orbit coupling moves r²SCAN's. The code is our DFT code, but for the crystal, the spin–orbit shifts and the glass's ε∞, which are VASP's.", "check_against_measurements": {"summary": "This method failed its check, against 20 barriers for holes by photoemission on MoS₂ and WS₂ of one or more layers. A change of insulator was 1.31 eV off (root mean square), where 0.5 was allowed and predicting no change gives 1.28. The values were 1.0 eV off, and the worst, one each of TiO₂ and ZnO, 2.5 eV. Three changes of channel on silica were 0.95 eV off, against 0.57. Six conduction edges by internal photoemission were from 0.4 eV too low to 1.4 eV too high. These figures are from before hydrogen was tethered to the anions in the melt. The channel's gap, which the barrier for electrons subtracts, is unchecked, as are the density, the permittivity and the bonds.", "properties": {}}, "caveats": ["The barriers rest on the dipoles of the film's faces, which the potential and the assumed amount of hydrogen set, and the standard errors leave that out. The potential feels no long-range field, and nothing keeps a film unpolarised. So a stack's barriers are for the film's middle, between faces whose own can differ by 2 eV. An insulator that is grown on a sheet may meet it quite differently, and its screening of the sheet's gap isn't included.", "A stack has a gap if r²SCAN gives it over 0.3 eV at its one k-point. The others are averaged in, and the mean is unsound if they are the majority.", "By our own rule, a cell is partly crystallised if its cations' strongest Bragg peak is over half a perfect crystal's. Glassy ones have 0.15 to 0.4 of it, and some lie between.", "The hybrid's gaps of these glasses can miss those of real films by about 2 eV either way. Silica's is 9.9 eV against a measured 8.9 (Afanas'ev and Stesmans, 2000).", "The quick quench leaves defects in some films, such as molecules of water, or silicon with under four anions."], "this_stack": {"electron_barrier_ev": 0.326, "hole_barrier_ev": 2.993, "r2scan_gap_at_one_k_point_ev": 1.68}, "mean_of_all_stacks": {"electron_barrier_ev": 0.733, "hole_barrier_ev": 2.585, "percent_with_a_gap": 100.0}, "partly_crystallised": false, "strongest_bragg_peak_of_the_cations": 0.165, "closest_pair_across_without_hydrogen": {"atoms": "S–O", "angstrom": 2.85}, "hydrogens_on_no_anion": 0, "oxygens_with_two_or_more_hydrogens": 1, "quench_ps": 14.7, "structure_from_learned_potential": {"lattice_angstrom": [[11.0, 0.0, 0.0], [-5.5, 9.526, 0.0], [0.0, 0.0, 24.928]], "sites_fractional": [["Mo", 0.1704, 0.6708, 0.0689], ["S", 0.837, 0.3382, 0.0062], ["S", 0.8366, 0.337, 0.1311], ["Mo", 0.3385, 0.0048, 0.0686], ["S", 0.0027, 0.6694, 0.0068], ["S", 0.0037, 0.6708, 0.1313], ["Mo", 0.1701, 0.1723, 0.0696], ["S", 0.8377, 0.838, 0.0063], ["S", 0.8367, 0.837, 0.1307], ["Mo", 0.3376, 0.5045, 0.0685], ["S", 0.0043, 0.1703, 0.0068], ["S", 0.0026, 0.171, 0.1318], ["Mo", 0.5039, 0.8382, 0.0682], ["S", 0.1701, 0.5044, 0.0066], ["S", 0.1708, 0.5034, 0.1306], ["Mo", 0.5028, 0.3381, 0.0684], ["S", 0.1714, 0.007, 0.0077], ["S", 0.1719, 0.0046, 0.1306], ["Mo", 0.6696, 0.6711, 0.0683], ["S", 0.3349, 0.3371, 0.0065], ["S", 0.3374, 0.3391, 0.1316], ["Mo", 0.8369, 0.0045, 0.0688], ["S", 0.5038, 0.6715, 0.0059], ["S", 0.5046, 0.6728, 0.1307], ["Mo", 0.6704, 0.1715, 0.0682], ["S", 0.3365, 0.8376, 0.0061], ["S", 0.338, 0.8379, 0.131], ["Mo", 0.8358, 0.5035, 0.0691], ["S", 0.5037, 0.1717, 0.0058], ["S", 0.5047, 0.1723, 0.1308], ["Mo", 0.0037, 0.8373, 0.0687], ["S", 0.67, 0.5046, 0.006], ["S", 0.6686, 0.5052, 0.1309], ["Mo", 0.0031, 0.3366, 0.0687], ["S", 0.6708, 0.005, 0.006], ["S", 0.6694, 0.0055, 0.1305], ["Ga", 0.3748, 0.1345, 0.7292], ["O", 0.479, 0.2871, 0.7709], ["O", 0.0424, 0.9619, 0.2496], ["O", 0.8421, 0.2133, 0.8066], ["O", 0.0979, 0.3371, 0.7019], ["O", 0.4262, 0.6105, 0.2687], ["O", 0.3059, 0.422, 0.6039], ["O", 0.1149, 0.5033, 0.638], ["O", 0.8319, 0.3717, 0.4324], ["Ga", 0.0203, 0.3096, 0.338], ["O", 0.8821, 0.737, 0.604], ["O", 0.1662, 0.5301, 0.4472], ["O", 0.3058, 0.8434, 0.4222], ["O", 0.6324, 0.8982, 0.8104], ["Ga", 0.8777, 0.7687, 0.3245], ["O", 0.5856, 0.1934, 0.6741], ["O", 0.8884, 0.2005, 0.6101], ["Ga", 0.8172, 0.0177, 0.3156], ["O", 0.3743, 0.0546, 0.8368], ["Nb", 0.854, 0.8582, 0.4395], ["Ga", 0.3017, 0.7113, 0.4719], ["O", 0.9243, 0.9464, 0.3489], ["Ga", 0.4715, 0.8472, 0.3732], ["Ga", 0.75, 0.1155, 0.4234], ["Ga", 0.9661, 0.5505, 0.2604], ["O", 0.616, 0.403, 0.466], ["Ga", 0.8659, 0.0609, 0.6637], ["Ga", 0.095, 0.8258, 0.5329], ["O", 0.8986, 0.5181, 0.6332], ["O", 0.8899, 0.481, 0.5264], ["O", 0.0537, 0.2788, 0.4159], ["O", 0.6954, 0.0249, 0.7004], ["Ga", 0.3348, 0.8079, 0.5992], ["Nb", 0.2272, 0.1332, 0.5157], ["O", 0.9604, 0.4381, 0.3206], ["Ga", 0.4106, 0.5725, 0.5598], ["O", 0.7558, 0.9484, 0.4307], ["O", 0.8237, 0.6601, 0.7134], ["Nb", 0.1923, 0.0993, 0.3862], ["O", 0.6682, 0.7012, 0.4885], ["O", 0.7129, 0.4801, 0.7852], ["O", 0.662, 0.2786, 0.8533], ["O", 0.0488, 0.0101, 0.4436], ["O", 0.3829, 0.4205, 0.7164], ["O", 0.1353, 0.602, 0.2324], ["Ga", 0.4197, 0.0346, 0.441], ["O", 0.3048, 0.7592, 0.3283], ["O", 0.9609, 0.839, 0.806], ["Ga", 0.5397, 0.3599, 0.3976], ["Ga", 0.1566, 0.0444, 0.6407], ["O", 0.2596, 0.2523, 0.4538], ["O", 0.7462, 0.9209, 0.2457], ["Nb", 0.959, 0.6983, 0.6693], ["O", 0.509, 0.5614, 0.8097], ["Ga", 0.4696, 0.2425, 0.8446], ["O", 0.0967, 0.4239, 0.5442], ["Ga", 0.8583, 0.4708, 0.3698], ["Ga", 0.5165, 0.6032, 0.4423], ["O", 0.974, 0.1801, 0.2797], ["Ga", 0.5939, 0.7634, 0.6553], ["Ga", 0.0221, 0.961, 0.754], ["O", 0.7652, 0.8921, 0.626], ["O", 0.3987, 0.169, 0.3992], ["O", 0.3828, 0.9685, 0.7243], ["O", 0.4521, 0.7243, 0.4289], ["O", 0.582, 0.6577, 0.5922], ["Ga", 0.2122, 0.2934, 0.7424], ["O", 0.7174, 0.6677, 0.2829], ["O", 0.998, 0.3167, 0.9029], ["O", 0.446, 0.9992, 0.6035], ["O", 0.4684, 0.4792, 0.3851], ["O", 0.5434, 0.138, 0.4945], ["Ga", 0.3629, 0.4469, 0.856], ["O", 0.1054, 0.6753, 0.7138], ["Ga", 0.5284, 0.002, 0.6734], ["O", 0.9125, 0.0385, 0.7367], ["O", 0.1954, 0.7649, 0.8224], ["O", 0.3809, 0.2321, 0.5553], ["Ga", 0.7376, 0.3685, 0.6615], ["O", 0.1915, 0.3162, 0.8144], ["Ga", 0.6537, 0.4704, 0.2762], ["Ga", 0.5279, 0.7265, 0.7836], ["Nb", 0.7752, 0.7778, 0.5577], ["O", 0.6195, 0.867, 0.3308], ["O", 0.1797, 0.9453, 0.3528], ["Nb", 0.6978, 0.3157, 0.5041], ["O", 0.2082, 0.4488, 0.3221], ["Ga", 0.0523, 0.4795, 0.7141], ["O", 0.8299, 0.1647, 0.357], ["O", 0.6819, 0.4191, 0.3475], ["O", 0.0652, 0.9006, 0.6878], ["O", 0.9972, 0.7034, 0.3071], ["Ga", 0.8846, 0.1338, 0.5422], ["Nb", 0.1178, 0.3362, 0.6169], ["O", 0.3713, 0.717, 0.544], ["Ga", 0.259, 0.6106, 0.2811], ["O", 0.4459, 0.799, 0.6557], ["Ga", 0.2195, 0.611, 0.8304], ["O", 0.1322, 0.6916, 0.5062], ["O", 0.598, 0.6895, 0.7193], ["O", 0.2538, 0.987, 0.4897], ["O", 0.3433, 0.6835, 0.7699], ["O", 0.1435, 0.7534, 0.6012], ["O", 0.0574, 0.4701, 0.7938], ["Ga", 0.9972, 0.5377, 0.4637], ["Ga", 0.0359, 0.5498, 0.5772], ["O", 0.5626, 0.0315, 0.4011], ["O", 0.8554, 0.395, 0.7251], ["O", 0.6168, 0.4405, 0.6736], ["O", 0.0953, 0.8524, 0.9098], ["Nb", 0.569, 0.4922, 0.736], ["O", 0.0651, 0.1429, 0.6428], ["O", 0.1181, 0.9854, 0.5711], ["O", 0.9239, 0.5601, 0.8524], ["Nb", 0.1621, 0.3631, 0.4738], ["Ga", 0.7608, 0.0404, 0.772], ["Ga", 0.3638, 0.4267, 0.3151], ["O", 0.6597, 0.3131, 0.5803], ["Ga", 0.267, 0.797, 0.7526], ["O", 0.9192, 0.7771, 0.5037], ["Ga", 0.4802, 0.1852, 0.6073], ["Ga", 0.6057, 0.7481, 0.2761], ["O", 0.4662, 0.3729, 0.2768], ["O", 0.8444, 0.956, 0.5285], ["O", 0.2139, 0.2231, 0.336], ["O", 0.4188, 0.3378, 0.8881], ["O", 0.1993, 0.1192, 0.7483], ["Ga", 0.024, 0.3028, 0.833], ["O", 0.339, 0.1553, 0.6571], ["O", 0.0899, 0.2077, 0.5329], ["O", 0.0025, 0.6366, 0.4035], ["O", 0.3713, 0.4951, 0.4926], ["Ga", 0.031, 0.757, 0.8477], ["O", 0.7989, 0.1864, 0.494], ["Nb", 0.8256, 0.4143, 0.8055], ["O", 0.2868, 0.55, 0.8821], ["O", 0.7914, 0.7062, 0.3938], ["O", 0.7894, 0.4712, 0.236], ["Ga", 0.1541, 0.7658, 0.3613], ["H", 0.0777, 0.9486, 0.2158], ["H", 0.1102, 0.9686, 0.2759], ["H", 0.045, 0.1587, 0.2679], ["H", 0.8169, 0.9183, 0.2234], ["H", 0.6653, 0.1958, 0.864], ["H", 0.086, 0.3886, 0.9178], ["H", 0.3025, 0.0021, 0.8633], ["H", 0.0495, 0.9062, 0.9155]]}, "structure_after_r2scan": {"lattice_angstrom": [[11.0, 0.0, 0.0], [-5.5, 9.526, 0.0], [0.0, 0.0, 24.928]], "sites_fractional": [["Mo", 0.1583, 0.6635, 0.0704], ["S", 0.8251, 0.3312, 0.0075], ["S", 0.8251, 0.33, 0.133], ["Mo", 0.3261, 0.997, 0.0706], ["S", 0.9908, 0.6628, 0.008], ["S", 0.9918, 0.6627, 0.1333], ["Mo", 0.1584, 0.1649, 0.0717], ["S", 0.8263, 0.8305, 0.0076], ["S", 0.8247, 0.8296, 0.1327], ["Mo", 0.3256, 0.4971, 0.0701], ["S", 0.9924, 0.1631, 0.0081], ["S", 0.9903, 0.1638, 0.1337], ["Mo", 0.4916, 0.8304, 0.0697], ["S", 0.1584, 0.4969, 0.0078], ["S", 0.1589, 0.4959, 0.1321], ["Mo", 0.4908, 0.3302, 0.0702], ["S", 0.1593, 0.9997, 0.0095], ["S", 0.1596, 0.9969, 0.1334], ["Mo", 0.6582, 0.6634, 0.0699], ["S", 0.3234, 0.3296, 0.0079], ["S", 0.326, 0.332, 0.1337], ["Mo", 0.8251, 0.9971, 0.0703], ["S", 0.4919, 0.6635, 0.0071], ["S", 0.4926, 0.6648, 0.1327], ["Mo", 0.6586, 0.1644, 0.0699], ["S", 0.3244, 0.8304, 0.0073], ["S", 0.3255, 0.8295, 0.133], ["Mo", 0.8244, 0.4966, 0.0708], ["S", 0.4912, 0.1638, 0.0073], ["S", 0.4926, 0.1644, 0.133], ["Mo", 0.9921, 0.8298, 0.0707], ["S", 0.6581, 0.4963, 0.0075], ["S", 0.6569, 0.4968, 0.1328], ["Mo", 0.9911, 0.3297, 0.0701], ["S", 0.6589, 0.9976, 0.0072], ["S", 0.6574, 0.9975, 0.1322], ["Ga", 0.3758, 0.1329, 0.7301], ["O", 0.4841, 0.2875, 0.7701], ["O", 0.0168, 0.9227, 0.2536], ["O", 0.8449, 0.2148, 0.8044], ["O", 0.1028, 0.3411, 0.7015], ["O", 0.4268, 0.6114, 0.2699], ["O", 0.3101, 0.4241, 0.6026], ["O", 0.1193, 0.5062, 0.6377], ["O", 0.8352, 0.3862, 0.4326], ["Ga", 0.0193, 0.3125, 0.34], ["O", 0.8927, 0.7418, 0.6011], ["O", 0.1707, 0.5349, 0.4477], ["O", 0.3097, 0.847, 0.4225], ["O", 0.6343, 0.8985, 0.8085], ["Ga", 0.884, 0.7762, 0.3187], ["O", 0.5932, 0.1957, 0.6726], ["O", 0.8952, 0.2035, 0.6093], ["Ga", 0.8169, 0.0198, 0.3157], ["O", 0.376, 0.056, 0.8324], ["Nb", 0.8591, 0.8588, 0.4357], ["Ga", 0.3063, 0.7154, 0.4722], ["O", 0.9231, 0.9475, 0.3493], ["Ga", 0.4736, 0.848, 0.3731], ["Ga", 0.7493, 0.1106, 0.4241], ["Ga", 0.9647, 0.5431, 0.261], ["O", 0.6151, 0.4073, 0.4657], ["Ga", 0.8717, 0.0627, 0.6629], ["Ga", 0.0971, 0.829, 0.5328], ["O", 0.9032, 0.5217, 0.6328], ["O", 0.8943, 0.4853, 0.5272], ["O", 0.0574, 0.2842, 0.4168], ["O", 0.7004, 0.0266, 0.6988], ["Ga", 0.3399, 0.8108, 0.5992], ["Nb", 0.2324, 0.1377, 0.5152], ["O", 0.9606, 0.44, 0.3236], ["Ga", 0.4165, 0.5759, 0.5594], ["O", 0.7561, 0.9457, 0.4311], ["O", 0.8281, 0.6629, 0.7121], ["Nb", 0.1976, 0.103, 0.3853], ["O", 0.6742, 0.7032, 0.4873], ["O", 0.7165, 0.4818, 0.7847], ["O", 0.6648, 0.2782, 0.8525], ["O", 0.0519, 0.0146, 0.4411], ["O", 0.3857, 0.4186, 0.716], ["O", 0.1355, 0.6017, 0.2338], ["Ga", 0.4237, 0.0389, 0.4402], ["O", 0.3075, 0.7619, 0.3284], ["O", 0.9637, 0.8399, 0.8054], ["Ga", 0.5436, 0.364, 0.3964], ["Ga", 0.1631, 0.0477, 0.6401], ["O", 0.2645, 0.2554, 0.4532], ["O", 0.7439, 0.9263, 0.2462], ["Nb", 0.9641, 0.7017, 0.6684], ["O", 0.5116, 0.5614, 0.8096], ["Ga", 0.4743, 0.2432, 0.8438], ["O", 0.1004, 0.4261, 0.5441], ["Ga", 0.8663, 0.4934, 0.3701], ["Ga", 0.5214, 0.6065, 0.4417], ["O", 0.9754, 0.1852, 0.2808], ["Ga", 0.6001, 0.7658, 0.6549], ["Ga", 0.0255, 0.9622, 0.7534], ["O", 0.7734, 0.8921, 0.6267], ["O", 0.4034, 0.1724, 0.3975], ["O", 0.3865, 0.969, 0.723], ["O", 0.4553, 0.7265, 0.4291], ["O", 0.5878, 0.6618, 0.5913], ["Ga", 0.2152, 0.2942, 0.7423], ["O", 0.719, 0.6705, 0.2799], ["O", 0.9883, 0.3178, 0.9008], ["O", 0.452, 0.0023, 0.602], ["O", 0.4701, 0.4821, 0.3846], ["O", 0.5496, 0.144, 0.4926], ["Ga", 0.3653, 0.4463, 0.8558], ["O", 0.1094, 0.6776, 0.7135], ["Ga", 0.5335, 0.0045, 0.6725], ["O", 0.9165, 0.0402, 0.7363], ["O", 0.1983, 0.7658, 0.8217], ["O", 0.3849, 0.2351, 0.5557], ["Ga", 0.7428, 0.3715, 0.6606], ["O", 0.1929, 0.3163, 0.8141], ["Ga", 0.6551, 0.4723, 0.2757], ["Ga", 0.53, 0.7255, 0.7828], ["Nb", 0.7811, 0.7817, 0.5563], ["O", 0.6212, 0.8655, 0.3315], ["O", 0.1791, 0.9461, 0.3514], ["Nb", 0.7023, 0.3234, 0.5025], ["O", 0.2087, 0.4501, 0.3234], ["Ga", 0.0566, 0.4829, 0.7141], ["O", 0.8314, 0.1646, 0.3586], ["O", 0.6862, 0.4254, 0.347], ["O", 0.0688, 0.9036, 0.6869], ["O", 0.9898, 0.69, 0.3106], ["Ga", 0.8895, 0.1389, 0.5409], ["Nb", 0.1228, 0.3392, 0.6172], ["O", 0.3764, 0.7198, 0.5439], ["Ga", 0.2598, 0.6112, 0.2821], ["O", 0.4523, 0.8021, 0.6549], ["Ga", 0.2233, 0.6126, 0.8303], ["O", 0.1374, 0.6959, 0.5076], ["O", 0.6008, 0.6895, 0.7188], ["O", 0.2566, 0.9917, 0.4878], ["O", 0.3455, 0.6829, 0.7691], ["O", 0.1494, 0.7579, 0.602], ["O", 0.0606, 0.472, 0.7934], ["Ga", 0.0018, 0.5416, 0.4646], ["Ga", 0.0415, 0.5543, 0.5771], ["O", 0.5647, 0.0322, 0.4003], ["O", 0.8598, 0.3994, 0.7246], ["O", 0.6211, 0.4419, 0.6732], ["O", 0.1072, 0.8556, 0.9085], ["Nb", 0.5725, 0.4917, 0.7358], ["O", 0.0724, 0.1472, 0.6433], ["O", 0.1234, 0.9894, 0.5705], ["O", 0.9265, 0.5627, 0.8514], ["Nb", 0.1677, 0.3681, 0.4742], ["Ga", 0.7636, 0.0415, 0.7708], ["Ga", 0.3657, 0.4302, 0.315], ["O", 0.6643, 0.3181, 0.5791], ["Ga", 0.2715, 0.7985, 0.7523], ["O", 0.9252, 0.784, 0.5011], ["Ga", 0.4862, 0.1885, 0.6068], ["Ga", 0.6066, 0.7502, 0.2752], ["O", 0.4675, 0.3739, 0.2772], ["O", 0.8453, 0.9595, 0.5291], ["O", 0.2153, 0.2235, 0.3343], ["O", 0.4216, 0.3367, 0.8871], ["O", 0.2023, 0.1201, 0.7482], ["Ga", 0.026, 0.304, 0.8324], ["O", 0.3449, 0.1562, 0.6573], ["O", 0.0939, 0.2098, 0.5323], ["O", 0.0128, 0.6495, 0.4067], ["O", 0.3757, 0.498, 0.4922], ["Ga", 0.0345, 0.7591, 0.8475], ["O", 0.8046, 0.1923, 0.4924], ["Nb", 0.8299, 0.416, 0.8052], ["O", 0.2893, 0.5493, 0.8816], ["O", 0.796, 0.7068, 0.3902], ["O", 0.7897, 0.4695, 0.236], ["Ga", 0.1585, 0.7698, 0.3618], ["H", 0.0363, 0.8935, 0.2195], ["H", 0.1053, 0.9659, 0.273], ["H", 0.0519, 0.1728, 0.269], ["H", 0.8104, 0.9319, 0.2195], ["H", 0.6717, 0.1983, 0.8647], ["H", 0.0727, 0.3852, 0.9194], ["H", 0.3082, 0.999, 0.8596], ["H", 0.0643, 0.9109, 0.9173]]}, "definitions": "The barrier for holes is the channel's valence edge less the insulator's, and that for electrons is the insulator's conduction edge less the channel's. By our own rule, the glass's valence edge passes over one filled level for every 20 anions, which in oxides usually puts it 0.2 to 0.7 eV under the highest, and with nitrogen can put it further. Its conduction edge passes over up to as many empty levels that are spread over fewer than ten atoms.", "run_times": ["r²SCAN and HSE06 on the channel in our DFT code, 2 runs (3 to 12 atoms): 8 to 30 s each on 16 vCPUs (AMD EPYC, Intel Xeon).", "melt, quench and vibrations of the glass with PET-MAD, 6 runs (119 atoms): 2,538 to 2,994 s each on 4 vCPUs (AMD EPYC).", "r²SCAN relaxation of the glass in our DFT code, 6 runs (119 atoms): 226 to 784 s each on 16 vCPUs (AMD EPYC).", "levels of the glass in our DFT code, once with HSE06 and twice with dielectric-dependent PBE0, 6 runs (119 atoms): 378 to 863 s each on 16 vCPUs (AMD EPYC, Intel Xeon).", "melt and quench of the film with PET-MAD, 16 runs (147 atoms): 2,465 to 3,676 s each on 4 vCPUs (AMD EPYC).", "relaxation of the sheet on the film with PET-MAD and D3, 16 runs (183 atoms): 520 to 2,591 s each on 4 vCPUs (AMD EPYC).", "r²SCAN+rVV10 relaxation of the stack in our DFT code, 16 runs (183 atoms): 68 to 281 s each on 16 vCPUs (AMD EPYC, Intel Xeon)."]}